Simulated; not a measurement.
{"formula": "Na3PuI6", "space_group": "C2", "property": "refractive index and optical absorption", "method": {"name": "r²SCAN+rVV10 by independent particles, moved to HSE06's gap, without excitons, local fields, phonons or spin–orbit coupling", "program": "dft", "known_error": "We have no test on magnets, and in our tests on 54 other crystals with direct gaps over 1.2 eV, it missed the refractive index measured below the gap by 3% on average."}, "notes": ["Spin–orbit coupling, which is left out, splits a partly filled f shell, and may change the gap and this spectrum markedly.", "The onsets share the error of HSE06's gap. We have no test on such magnets, and in our tests on four magnetic dioxides of actinides HSE06 missed the measured gap by 0.3 eV on average.", "The remaining notes are on the crystal's structure and ground state.", "A partly filled 5f shell has several states in r²SCAN, and a calculation can end in one that is up to 0.1 eV per atom above the lowest, with another gap and another ranking of the magnetic orders.", "r²SCAN puts the filled 5f levels of plutonium too high and the empty ones too low, so the real gap may be much wider than r²SCAN's, as it was by 1.5 to 2 eV in our tests of three dioxides.", "With spin–orbit coupling a gap in r²SCAN+rVV10 is usually too narrow, so it needn't be nearer the real one than the gap without.", "r²SCAN+rVV10 can choose the wrong magnetic order, or give one to a crystal that really has none."], "caution": "Some of these results are doubtful; see the notes after them.", "structure": {"cell": {"a": 7.793, "b": 13.475, "c": 7.722, "beta": 109.94}, "sites": [["Na", "2a", 0, 0, 0], ["Na", "2a", 0, 0.3352, 0], ["Na", "2b", 0, 0.8363, 0.5], ["Pu", "2a", 0, 0.667, 0], ["I", "4c", 0.2466, 0.8298, 0.2502], ["I", "4c", 0.2426, 0.6679, 0.7545], ["I", "4c", 0.2472, 0.5049, 0.2492]], "relaxed_in": "r²SCAN+rVV10", "starting_structure": "a calculated one, made by putting other elements into a structure from the Materials Project or the Crystallography Open Database and relaxing it with the learned potential PET-OMat"}, "values": {"refractive_index_at_long_wavelengths": 1.85, "electronic_permittivity": 3.4, "refractive_index_at_589_nm": 1.89, "birefringence_at_long_wavelengths": 0.006, "birefringence_at_589_nm": 0.007, "abbe_number": 28, "onset_of_direct_absorption_at_1_per_μm_eV": 3.98, "onset_above_band_gap_eV": 1.02, "onset_of_direct_absorption_at_10_per_μm_eV": 5.23, "direct_absorption_at_589_nm_per_μm": 0, "efficiency_of_an_ideal_solar_cell_0.5_μm_thick_by_direct_absorption_percent": 0.5}, "ground_state": {"method": "r²SCAN+rVV10", "program": "dft", "energy_above_hull_meV_per_atom": 9, "magnetic_order": "antiferromagnetic"}, "notes_on_the_results": {"notes": ["Every transition is moved up by 1.92 eV, which makes the least direct gap 3.00 eV, as in HSE06. The band gap in HSE06 is 2.96 eV, and without phonons nothing is absorbed between the two.", "The transition across r²SCAN+rVV10's least direct gap is forbidden or nearly so: its Kane energy 2|p|²/m is under 0.01 eV. No transition at that point up to 3.0 eV higher has a mean Kane energy of 1 eV.", "Direct absorption that is under 1 per μm, but can still matter in a thick piece, begins at the least direct gap of 3.00 eV.", "Some polarisation reaches 1 per μm at 3.45 eV, but from 3.55 to 3.79 eV none does, and only at 4.05 eV do they all. The first polarisation lies at 48° from c and the last at 25° from a, 74° apart. In between, the strongest absorption falls back to 0.00 per μm, at 3.68 eV.", "Up to 10 eV, the mean ε₂, smoothed by 0.1 eV, has peaks of 0.54 at 4.2 eV, 1.5 at 5.4 eV, 3.9 at 7.5 eV and 6.8 at 9.4 eV.", "Sunlight (AM1.5G) offers 2.1 mA/cm² above the band gap of 2.96 eV, of which a film 500 nm thick on a mirror, with no reflection at its front, absorbs 0.2. With only the radiative loss of a perfect absorber with that gap, a film's efficiency would be 0.5%. That is as uncertain as the absorption near the edge.", "The shift exceeds the gap that it corrects, so the strength of the absorption near the edge is uncertain. Where that absorption is strong, the index is uncertain too, even at long wavelengths. In a magnet one shift for all transitions is crude, and those within an ion's own shell, which colour many such crystals, are missing. Its magnetic order, with its orbitals, has less symmetry than the given structure, and so adds to any difference between polarisations. Domains, or warmth, would average that part out. With Pu, spin–orbit coupling could lower the edge by anything from almost nothing to about 1.2 eV, and no value from this spectrum is corrected for that. If p, d or f levels of Pu and I form a band edge, spin–orbit coupling mixes them, which can brighten a weak or forbidden transition, though not one that parity forbids, and can shrink the spread between polarisations. r²SCAN+rVV10 misplaces the f levels of Pu, so the transitions from or to them are unreliable.", "A weaker band lies below the main absorption, and the onset at 1 per μm may be either's.", "The remaining notes are on the crystal's structure and ground state.", "The ground state's moments on plutonium are the spins alone, without the orbital moments that spin–orbit coupling brings. The real moments on plutonium, and their order, may be quite different, or they may vanish.", "The ground state's band edges weren't searched for again with spin–orbit coupling, so its gap with that may be too wide."]}, "run_times": {"this_property": ["HSE06 single point with band energies, 2 runs (20 atoms, 12 k-points, bands at 7 k-points, spin-polarised): 24 to 63 min each on 32 vCPUs (Intel Xeon).", "PBEsol+U single point, 2 runs (20 atoms, 4 k-points, spin-polarised): 57 s to 8.9 min each on 4 vCPUs (Intel Xeon).", "PBEsol+U search for the lowest filling of the orbitals (20 atoms, 4 k-points, spin-polarised, light settings): 14 min on 4 vCPUs (Intel Xeon).", "r²SCAN+rVV10 single point with independent-particle optics, with its SCF unconverged (20 atoms, 90 k-points, 152 empty bands, spin-polarised): 18 min on 16 vCPUs (AMD EPYC).", "r²SCAN+rVV10 single point with independent-particle optics, 2 runs (20 atoms, 90 k-points, spin-polarised): 22 min (1 k-point for the optics, 59 empty bands) and 83 min (152 empty bands, k·p interpolation between the k-points) on 32 vCPUs (Intel Xeon).", "Together these used 108 vCPU-hours."]}}